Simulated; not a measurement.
{"formula": "La5Ni2Zn", "space_group": "I4/mcm", "property": "magnetic ground state among collinear orders", "method": {"name": "r²SCAN", "program": "dft", "known_error": "On metals of V to Ni other than oxides and halides in our tests, it told rightly whether a magnet has a net moment or is an antiferromagnet in 82 of 96, made strong magnets' net moments 14% too large on average, and gave moments to 13 of 22 that have no magnetic order. Its competing phases and elements may have used any of our builds. Put on one zero, their energies agreed within 0.13 meV per atom in nine of ten, but about one magnetic run in fifty ended in another state."}, "notes": ["The moments are spins alone, and a site's is that within a sphere whose radius is about 0.4 of its atom's shortest bond.", "A label such as La1 counts that element's sites, in the structure's order."], "caution": "Some of these results are doubtful; see the notes after them.", "values": {"magnetic_order": "ferromagnetic", "kind_of_order_is_decided_in_this_method": true, "net_moment_μB_per_formula_unit": 1.02, "magnetisation_T": 0.055, "site_moments_μB": {"La1": -0.07, "La2": 0.07, "Ni": 0.08}, "spin_polarisation_at_fermi_level_percent": -27, "list_of_orders": [{"order": "parallel spins", "energy_meV_per_magnetic_atom": 0}, {"order": "no moments", "energy_meV_per_magnetic_atom": 5.6}]}, "structure": {"cell": {"a": 8.078, "c": 13.236}, "sites": [["La", "4c", 0, 0, 0], ["La", "16l", 0.1596, 0.6596, 0.1393], ["Ni", "8h", 0.3825, 0.8825, 0], ["Zn", "4a", 0, 0, 0.25]], "relaxed_in": "r²SCAN", "starting_structure": "a calculated one from the Alexandria database"}, "ground_state": {"method": "r²SCAN", "program": "dft", "energy_above_hull_meV_per_atom": 28}, "notes_on_the_results": {"notes": ["By their coarse meshes of k-points, the list's energies can be several meV off.", "The polarisation is averaged over about 0.1 eV, and is negative since it favours the minority spin.", "DFT often gives a metal weak moments that the real one lacks, so this one's may not be real.", "This is the lowest state found from eight collinear starts. The list's distances and energies, per La or Ni atom, are from rougher runs with fewer k-points, on the structure relaxed from parallel spins. With the full k-points, and relaxed only where that promised a gain, the best other state lies 6.0 meV per La or Ni atom higher."]}}